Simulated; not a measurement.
{"title": "The binding of Mn–N pairs in Ru", "host": {"structure": "hexagonal close-packed", "space_group": "P6_3/mmc (194)", "sites_in_the_supercell": 96, "its_shortest_side_Å": 10.8}, "method": "Plane-wave PAW DFT in VASP 6.6.1, at 0 K and with no zero-point energy, in one periodic supercell of the ideal crystal. The learned potential PET-MAD proposed starts, and r²SCAN relaxed them. PBEsol and RPBE are single points on those structures, scaled to each one's own volume, and might themselves prefer others. All three share r²SCAN's corrections for a denser k-mesh and for elastic images. Relaxations were at a fixed lattice, at 420 eV on a 3×3×2 shifted mesh. The pairs' began shaken, and any symmetry that they nearly ended with was then made exact. The guests' values are from final single points at 500 eV, on a 4×4×4 shifted mesh, with Gaussian smearing of 0.2 eV extrapolated to none. The denser mesh is 6×6×6 shifted, with r²SCAN's density held, so VASP warns of its stress and forces, which aren't used. The ratios of the host's axes are r²SCAN's in our DFT code, another code. The potential relaxed 35 placings of the pair, and r²SCAN 4 of those: the nearest few, and the potential's lowest. So a lower form, or a bound one further apart, can have been missed. Sites are compared without the correction for images, with a replaced atom going to the bulk. Alone, Mn was relaxed with spin. The pairs were relaxed with spin, from one set of starting moments. A run with spin began with a few cycles of PBEsol+U, which aren't meant to converge, so that its moments started full. No value has a U.", "definitions": "A binding energy is the total energy of the two lone guests' cells, less that of the pair's cell and the perfect one, so it's positive where they attract. It's corrected for each cell's elastic energy with its periodic images, by point dipoles in an anisotropic continuum, from r²SCAN's stresses and stiffness in all three methods. Each guest is on the site that r²SCAN found lowest for it alone, of those listed as tried, and may shift in a pair. Only the lowest place of each sort is given, and another, such as a second kind of void, can lie within 0.03 eV. The host lacks only the atoms that the guests replace. No further vacancy, antisite or third guest takes part, and nothing precipitates, though any of those may lie far lower. Spins are collinear, with no spin–orbit coupling. A relaxation volume is that by which the free crystal would swell, and a moment is that in the atom's own sphere. A guest's neighbours are the host's atoms up to 0.35 Å beyond its nearest. A lone guest's offset of under 0.1 Å from its site may only be left from a shaken start.", "lab_check": "Pairs of a substitutional and an interstitial guest missed our mark against measurements. For O with Ti, V and Ta in Nb, r²SCAN binds too weakly by 0.19, 0.14 and 0.24 eV (27, 25 and 80%), so its mean error is 37% of their mean binding, where the mark was 30%. The signs and the order are right. Those measurements (Lauf and Altstetter, Acta Metall. 27, 1979) rest on a model of trapping in alloys of a few per cent. No other host, and no interstitial but O, was checked.", "known_errors": "The cell's size is probably the largest error. Going from 108 to 256 atoms moved r²SCAN's binding energy of the closest pair by 0.004 eV (2%) for Al–Al in Cu and 0.005 (10%) for Cu–Cu in Al, but by 0.08 (48%) for Ti–O in Al, whose greatest fell by 0.06 (60%). So one of under about 0.1 eV may be the cell's, even where the methods agree. Relaxing at the coarser settings can leave 0.02 eV, which is 20% of a weak binding of 0.1 eV. In five cases, denser meshes moved r²SCAN's by up to 0.024 eV (at most 14% of a case's largest), and the other two methods', with the shared correction, by up to 0.04 (at most 42%). In two, a higher cutoff with harder datasets moved them by up to 0.008 eV (5%). Those tests moved a lone guest's relaxation volume by up to 1.3 Å³ (20%). A harder search with the same potential, from another seed, found no lower pair in 6 of 6 cases. All these tests were in Al or Cu, but for one of the self-consistent mesh in Mo. Halving the smearing moves a binding energy by 0.005 eV on average (5% of a weak one), and by up to 0.025. No second code has repeated these values.", "host's_volume_per_atom_Å³": {"r²SCAN": 13.56, "PBEsol": 13.33, "RPBE": 13.97}, "lone_guests_in_r²SCAN": {"Mn": {"site": "in place of Ru", "neighbours_Å": "6 Ru at 2.65, 6 Ru at 2.71", "off_its_site_Å": 0.0, "Bader_charge": 0.69, "moment_μB": 3.21, "relaxation_volume_Å³": -0.3, "principal_elastic_dipoles_eV": [-1.1, -1.1, 0.3]}, "N": {"site": "between the sites", "other_sites_tried_eV_above_it": {"off-centre in a vacancy of Ru": 1.57}, "neighbours_Å": "6 Ru at 2.01", "Bader_charge": -1.09, "relaxation_volume_Å³": 8.1, "principal_elastic_dipoles_eV": [17.0, 17.0, 17.0]}}, "pairs": [{"distance_Å": 1.78, "binding_energy_eV": {"r²SCAN": 0.22, "PBEsol": 0.368, "RPBE": 0.356}, "of_which_the_corrections_eV": {"for_images": 0.001, "to_the_densest_mesh": -0.031}, "r²SCAN": {"shared_neighbours": 0, "change_in_relaxation_volume_Å³": 0.5, "host's_largest_move_Å": 0.27, "Mn": {"neighbours_Å": "2 Ru at 2.53, 2 Ru at 2.54, 2 Ru at 2.69, 2 Ru at 2.73, 1 Ru at 2.74", "off_its_site_Å": 0.24, "Bader_charge": 0.79, "moment_μB": 2.56}, "N": {"neighbours_Å": "1 Ru at 1.87, 2 Ru at 1.89", "Bader_charge": -1.03, "moment_μB": -0.07}}}, {"distance_Å": 1.9, "binding_energy_eV": {"r²SCAN": 0.556, "PBEsol": 0.588, "RPBE": 0.522}, "of_which_the_corrections_eV": {"for_images": -0.011, "to_the_densest_mesh": -0.038}, "r²SCAN": {"shared_neighbours": 2, "change_in_relaxation_volume_Å³": -1.1, "host's_largest_move_Å": 0.13, "Mn": {"neighbours_Å": "1 Ru at 2.56, 2 Ru at 2.62, 3 Ru at 2.65, 2 Ru at 2.74, 2 Ru at 2.79", "off_its_site_Å": 0.13, "Bader_charge": 0.8, "moment_μB": 3.02}, "N": {"neighbours_Å": "2 Ru at 1.99, 2 Ru at 2.03, 1 Ru at 2.08", "Bader_charge": -1.15, "moment_μB": -0.05}}}, {"distance_Å": 3.35, "binding_energy_eV": {"r²SCAN": 0.135, "PBEsol": 0.084, "RPBE": 0.096}, "of_which_the_corrections_eV": {"for_images": -0.004, "to_the_densest_mesh": -0.025}, "r²SCAN": {"shared_neighbours": 3, "change_in_relaxation_volume_Å³": -0.1, "host's_largest_move_Å": 0.12, "Mn": {"neighbours_Å": "2 Ru at 2.62, 1 Ru at 2.65, 3 Ru at 2.66, 2 Ru at 2.68, 2 Ru at 2.72, 2 Ru at 2.74", "off_its_site_Å": 0.05, "Bader_charge": 0.69, "moment_μB": 3.27}, "N": {"neighbours_Å": "3 Ru at 2.00, 3 Ru at 2.01", "Bader_charge": -1.09, "moment_μB": 0.01}}}, {"distance_Å": 4.26, "binding_energy_eV": {"r²SCAN": -0.009, "PBEsol": 0.051, "RPBE": 0.015}, "of_which_the_corrections_eV": {"for_images": -0.006, "to_the_densest_mesh": -0.019}, "r²SCAN": {"shared_neighbours": 1, "change_in_relaxation_volume_Å³": -0.3, "host's_largest_move_Å": 0.15, "Mn": {"neighbours_Å": "1 Ru at 2.57, 5 Ru at 2.65, 1 Ru at 2.66, 1 Ru at 2.70, 4 Ru at 2.71", "off_its_site_Å": 0.01, "Bader_charge": 0.68, "moment_μB": 3.12}, "N": {"neighbours_Å": "2 Ru at 2.00, 2 Ru at 2.01, 2 Ru at 2.02", "Bader_charge": -1.09, "moment_μB": 0.0}}}], "greatest_binding_energy_of_these_eV": {"r²SCAN": 0.556, "PBEsol": 0.588, "RPBE": 0.522}, "the_methods'_agreement": {"r²SCAN's_lowest_form_within_0.15_Å_of_the_closest": "attracts in r²SCAN, PBEsol and RPBE", "each_method's_lowest_form": "attracts in r²SCAN, PBEsol and RPBE", "methods_that_prefer_another_form_than_r²SCAN's_by_over_0.02_eV": "none"}, "pairing_constant": {"about": "The number of pairs over the product of the lone guests' numbers, all three counted per host atom, in a dilute solution at equilibrium. It's summed over the listed forms that bind, each by its number of orientations, and has no vibrational or magnetic entropy, so it's good only to an order of magnitude at best. It's less sure where a lone guest rattles on its site, as F does in Cu, whose 24 orientations could as well count as one. The guests may not move fast enough to reach it.", "log10_at_100_°C": {"r²SCAN": 8.3, "PBEsol": 8.7, "RPBE": 7.8}, "log10_at_400_°C": {"r²SCAN": 4.9, "PBEsol": 5.2, "RPBE": 4.7}}, "atoms_near_r²SCAN's_lowest_pair_Å": "Mn 0.00 0.00 0.00; N 0.00 -1.60 -1.02; Ru 1.47 -2.51 -0.02; Ru -1.47 -2.51 -0.02; Ru 1.44 -0.85 -2.23; Ru -1.44 -0.85 -2.23; Ru 0.00 -3.31 -2.20; Ru 0.00 1.46 2.10; Ru -1.36 2.23 -0.05; Ru 1.36 2.23 -0.05; Ru 0.00 1.47 -2.20; Ru 1.36 -0.89 2.10; Ru -1.36 -0.89 2.10; Ru 2.74 -0.09 -0.03; Ru -2.74 -0.09 -0.03; Ru 0.00 -4.84 -0.03", "doubts": ["Some of these results are doubtful; see the notes after them."], "notes_on_the_results": {"doubts": ["The methods' moments differ by over 1 μB in the lone Mn, the pair at 1.78 Å, the pair at 1.90 Å, the pair at 3.35 Å and the pair at 4.26 Å. r²SCAN tends to overstate moments in metals, but any of them may also have missed its lowest state."]}, "run_times": ["a reference's energy against its size, by r²SCAN in VASP (2 atoms): 155 s on 32 vCPUs (AMD EPYC).", "a reference's energy against its size, by PBEsol in VASP (2 atoms): 89 s on 32 vCPUs (AMD EPYC).", "a reference's energy against its size, by RPBE in VASP (2 atoms): 108 s on 32 vCPUs (AMD EPYC).", "a relaxation by r²SCAN at the quick settings, in VASP, 11 runs (96 to 97 atoms): 1,445 to 16,952 s each on 32 vCPUs (AMD EPYC).", "the strained host, for its stiffness, by r²SCAN in VASP, 6 runs (2 atoms): 556 to 1,048 s each on 32 vCPUs (AMD EPYC).", "tests of the perfect cell for a distortion and a moment, by r²SCAN in VASP (96 atoms): 9,716 s on 32 vCPUs (AMD EPYC).", "a single point by r²SCAN at the final settings, and on a denser mesh with its density held, in VASP, 9 runs (96 to 97 atoms): 3,997 to 39,363 s each on 32 vCPUs (AMD EPYC, Intel Xeon).", "a search with the learned potential PET-MAD, 6 runs: 22 to 280 s each on 8 vCPUs (AMD EPYC, Intel Xeon).", "a single point by PBEsol at the final settings, in VASP, 7 runs (96 to 97 atoms): 826 to 18,021 s each on 32 vCPUs (AMD EPYC, Intel Xeon).", "a single point by RPBE at the final settings, in VASP, 7 runs (96 to 97 atoms): 623 to 21,474 s each on 32 vCPUs (AMD EPYC, Intel Xeon)."]}